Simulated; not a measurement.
{"formula": "Y2Pd4P3", "space_group": "I-4m2", "property": "optical response and colour of a metal", "method": {"name": "r²SCAN", "program": "dft", "known_error": "In our tests on 21 metals, its reflectance near 633 nm missed the measured one by 4 percentage points in the median, but by 19 to 28 in copper, TiN and AuAl₂, and in an earlier test by 38 in VN."}, "notes": ["The spectrum is that of independent particles, without local fields or spin–orbit coupling. The free electrons' damping isn't calculated, but taken as 0.1 eV. The transitions between bands are smeared by 0.1 eV, and their lifetimes, which would smooth peaks and dips, are left out.", "A reflectance is a flat surface's at normal incidence, and the colour is that of its mirror reflection in daylight. They and ε are means over polarisations. The film is free-standing and has that mean ε, and the sunlight is AM1.5G. The sphere is far smaller than the wavelength, and a value for a range is a mean over photon energy.", "The lowest plasmon is taken as the first energy at which ε₁ rises through zero with an ε₂ under 2, or under 5 if that zero is sharp. The strongest peak of energy loss can lie far higher. Over 8 eV ε₁ often grazes zero, so the plasmon can be many eV wide, and another zero could have counted. Its energy hasn't been tested against measurement."], "structure": {"cell": {"a": 4.081, "c": 19.013}, "sites": [["Y", "4e", 0, 0, 0.1279], ["Pd", "4e", 0, 0, 0.3026], ["Pd", "4f", 0, 0.5, 0.0016], ["P", "2c", 0, 0.5, 0.25], ["P", "4e", 0, 0, 0.4245]], "relaxed_in": "r²SCAN", "starting_structure": "a calculated one, made by putting other elements into a structure from the Materials Project or the Crystallography Open Database and relaxing it with the learned potential PET-OMat"}, "values": {"unscreened_plasma_energy_of_free_electrons_eV": 2.9, "least_unscreened_plasma_energy_over_polarisations_eV": 0.88, "polarisation_of_plasmon_and_onset": "across c", "lowest_plasmon_eV": 16.38, "interband_onset_eV": null, "reflectance_percent": {"450 nm": 44, "550 nm": 46, "633 nm": 47, "650 nm": 49}, "permittivity_at_633_nm": {"ε1": 2.2, "ε2": 15}, "interband_ε2": {"0.5 eV": 6.1, "0.75 eV": 22, "1 eV": 31, "1.25 eV": 30, "1.5 eV": 21, "2 eV": 15, "3 eV": 12, "5 eV": 6.9}, "colour_CIELAB": {"L*": 73, "a*": 0, "b*": 3, "C*": 3}, "sunlight_absorbed_by_an_opaque_piece_percent": 49, "daylight_through_a_10_nm_film_percent": 29, "width_of_hyperbolic_range_eV": 0.17, "absorption_of_a_small_sphere_in_water_um2_per_um3": {"400 to 700 nm": 17, "700 to 1350 nm": 5.3}, "mean_interband_ε2_from_800_to_2500_nm": 24}, "ground_state": {"method": "r²SCAN", "program": "dft", "energy_above_hull_meV_per_atom": 12, "magnetic_order": "none"}, "notes_on_the_results": {"notes": ["The free electrons' plasma energy is 2.90 eV (3.5 across c and 0.9 along c). The plasmon is given for light polarised across c, where the crystal conducts best. That polarisation's ε₁ first rises through zero at 0.56 eV, but with an ε₂ of 14 that is too damped to count as a plasmon. The lowest zero that is sharp, or has little loss, is the plasmon at 16.38 eV.", "Up to 8 eV, the mean ε₂ of the transitions between bands has a local peak of 35 at 1.1 eV. For light polarised across c, the ε₂ of the transitions between bands is already over 1 at 0.3 eV, the lowest energy that is looked at, so no onset is given. A clear window, in which it stays under 1 just above the plasmon, is looked for only where the plasmon lies under 5 eV.", "At 633 nm, depending on the polarisation, it reflects 46% across c and 50% along c, a contrast of 4 points.", "The absorption of a small sphere of it in water has no strong, clear peak between 0.5 and 5 eV, but rises to 62 μm² per μm³ by 5 eV. The sphere's plasmon needs ε₁ near −3.5 and a small ε₂.", "From 0.3 eV, the lowest energy that is looked at, to 0.47 eV the crystal is hyperbolic: ε₁ is negative for one polarisation and positive for another, and in both larger in size than ε₂. The loss matters least at 0.30 eV, where ε is −88 + 44i across c and 31 + 7.6i along c. Its upper end is set by the negative ε₁, and just beyond it ε is −16 + 16i across c."]}, "run_times": {"this_property": ["r²SCAN single point with independent-particle optics (9 atoms, 512 k-points, 77 empty bands): 27 min on 4 vCPUs (AMD EPYC)."]}}